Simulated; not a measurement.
{"formula": "GeSe", "space_group": "Pnma", "property": "a dopant's or impurity's charge states, levels and formation energy", "of": {"defect": "Pt on Ge's site"}, "series": ["Guests on Ge's site in GeSe (Pnma)", "Pt on Ge's site in different crystals"], "results": {"r²SCAN+rVV10": {"method": {"name": "r²SCAN+rVV10 supercell at one k-point, searched from several starting structures in PBEsol, with more supplied afterwards, corrected for its size, and set against HSE06's band edges, with the energies of the states that are stable or nearly so from a larger supercell of 96 atoms at four k-points", "program": "VASP 6.6.1 for the supercells and the alignment of the band edges, and our DFT code for the host's permittivities, gap in HSE06 and competing phases, with our own scripts for the search, the relaxations and the size correction", "known_error": "As it's run here, against 33 measured levels of 4d and 5d metals on a site (21 in Si or Ge), this method was 0.18 eV off on average, or 14% of the gap (35% at worst), and mostly too high, where guessing mid-gap is 26% off. Any that it didn't find in the gap (5) count as at its edge. That passed our mark. The tests of the method as it's run here weren't blind: the calculation, and our rules for which values count, were refined after results on those cases had been seen, though nothing was fitted to them. Formation energies were checked only for 8 interstitial 3d metals in Si, and were 0.43 eV (16%) from measured ones on average, and mostly too low.", "formation_energies": "They are VASP's, all raised by 0.04 eV, which is our DFT code's difference from it on single points at a charge of 0, each with its own elements. That is because VASP's PAW files here are lighter."}, "values": {"host_band_gap_in_HSE06_eV": 1.36, "stable_charges": [0, -2, -3], "further_charges_may_be_stable": true, "transition_levels": [{"charges": "0/-2", "above_valence_band_eV": 0.77, "below_conduction_band_eV": 0.59}, {"charges": "-2/-3", "above_valence_band_eV": 1.28, "below_conduction_band_eV": 0.08}], "formation_energy_with_fermi_level_at_valence_band_top_eV": {"+1": 2.48, "0": 2.26, "-1": 3.05, "-2": 3.8, "-3": 5.08}, "formation_energy_with_fermi_level_in_mid_gap_eV": 2.26, "growth_for_these_energies": {"favours_the_defect": "most", "chemical_potentials_from_elements_at_0_K_eV": {"Pt": -1.43, "Ge": 0.0}, "in_equilibrium_with": ["the phases into which the crystal would decompose, in its place", "elemental Ge", "solid GeSe₂ from the Materials Project", "solid PtGeSe from the Materials Project"]}, "unpaired_electrons": {"0": 0, "-2": 0, "-3": 1}, "capture_of_a_carrier": {"check_of_the_relaxation_energy": {"method": "r²SCAN+rVV10 in VASP, on its own structures, corrected for each cell's size", "in_the_first_supercell_at_one_k_point_eV": 0.01, "in_96_atoms_with_four_k_points_eV": 0.23, "doubt": "With the atoms held in the first supercell, that method's carrier may be mixed with its band, so that value isn't settled."}, "doubt": "In r²SCAN+rVV10 a larger supercell with four k-points makes the relaxation energy 2200% higher. Neither cell's value is known to be right. This capture's own is the first cell's, so it and the distance, Huang–Rhys factor, barrier and emission that go with it can't be trusted. The zero-phonon line doesn't depend on it.", "charge_before": -2, "captures": "hole", "zero_phonon_line_eV": 0.76, "relaxation_energy_eV": null, "mean_phonon_energy_meV": null, "huang_rhys_factor": null, "classical_barrier_to_nonradiative_capture_eV": null, "emission_peak_if_radiative_eV": null, "emission_width_at_300_K_eV": null}}, "bader_charges": {"method": "Bader's partition of r²SCAN+rVV10's density in our DFT code, on VASP's structures and spins, in units of e. They are usually much smaller than formal charges.", "by_the_cell's_charge": {"0": {"guest": -0.16, "atom_that_it_replaces": 0.69, "nearest_neighbours": [{"element": "Ge", "count": 2, "mean_charge": 0.77, "in_the_perfect_crystal": 0.69}, {"element": "Se", "count": 3, "mean_charge": -0.5, "in_the_perfect_crystal": -0.69}]}, "−2": {"guest": -0.32, "atom_that_it_replaces": 0.69, "nearest_neighbours": [{"element": "Ge", "count": 2, "mean_charge": 0.67, "in_the_perfect_crystal": 0.69}, {"element": "Se", "count": 4, "mean_charge": -0.61, "in_the_perfect_crystal": -0.69}]}, "−3": {"guest": -0.43, "atom_that_it_replaces": 0.69, "nearest_neighbours": [{"element": "Ge", "count": 2, "mean_charge": 0.63, "in_the_perfect_crystal": 0.69}, {"element": "Se", "count": 4, "mean_charge": -0.64, "in_the_perfect_crystal": -0.69}]}}}, "second_code": {"method": "Our DFT code repeated the stable states in r²SCAN+rVV10 as single points on VASP's structures and spins, with its own PAW files and its own energies of the elements. It then searched each for a lower electronic state, with the spin free and the atoms held. The structures, the band edges, any change in a larger supercell and any hydrogen-like estimate are taken from the first calculation, so those aren't checked.", "levels_above_valence_band": {"(0/−2)": {"VASP_eV": 0.77, "dft_eV": 0.8, "difference_as_percent_of_the_gap": 1.8}, "(−2/−3)": {"VASP_eV": 1.28, "dft_eV": 1.3, "difference_as_percent_of_the_gap": 1.6}}, "formation_energy_from_the_elements_in_mid_gap": {"VASP_eV": 0.8, "dft_eV": 0.83, "difference_as_percent": 4.6}, "search_by_charge": {"0": "It found no state more than 0.05 eV lower.", "−2": "It found no state more than 0.05 eV lower.", "−3": "It found no state more than 0.05 eV lower."}}, "g0w0": {"method": "Our DFT code ran G₀W₀ from r²SCAN, without spin–orbit coupling, on the host's own cell, with a k-mesh of 4×3×2, and on the defect's closed shells, with the supercell's 48 sites and one k-point. A closed shell's quasiparticle gives the level with the atoms held, and our own code corrects that for the cell's size, taking its charge as a point. VASP's energy of the relaxation that follows is added where an electron leaves, and subtracted where one arrives. A level that takes several electrons at once is the mean of its steps. These levels weren't converged in the cell's size or checked against measurements, and a d or f level can depend strongly on the functional from which G₀W₀ starts.", "host's_gap_eV": 1.49, "levels": {"(0/−2)": {"r²SCAN+rVV10's_level_as_percent_of_HSE06's_gap": 57, "G₀W₀'s_level_above_its_valence_band_eV": 0.86, "as_percent_of_its_gap": 58, "steps": [{"from_charge": 0, "to_charge": -1, "G₀W₀'s_level_with_the_atoms_held_eV": 1.25, "r²SCAN+rVV10's_relaxation_energy_eV": 0.21, "change_in_a_larger_supercell_eV": -0.16}, {"from_charge": -2, "to_charge": -1, "G₀W₀'s_level_with_the_atoms_held_eV": 0.54, "r²SCAN+rVV10's_relaxation_energy_eV": -0.05, "change_in_a_larger_supercell_eV": 0.35, "doubt": "With the atoms held in the first supercell, the carrier may be mixed with its band, so this relaxation energy isn't settled, and the level is less sure."}]}, "(−2/−3)": {"r²SCAN+rVV10's_level_as_percent_of_HSE06's_gap": 94, "G₀W₀'s_level_above_its_valence_band_eV": 1.47, "as_percent_of_its_gap": 98, "steps": [{"from_charge": -2, "to_charge": -3, "G₀W₀'s_level_with_the_atoms_held_eV": 1.71, "r²SCAN+rVV10's_relaxation_energy_eV": 0.21, "change_in_a_larger_supercell_eV": -0.03}]}}}}, "HSE06": {"method": {"name": "HSE06 supercell at one k-point, with the atoms relaxed from where r²SCAN+rVV10 left them after a search in PBEsol, and from the structures that were supplied afterwards, and corrected for its size, with r²SCAN+rVV10's changes of energy in a larger supercell of 96 atoms at four k-points", "program": "Our DFT code, after the semilocal runs in VASP 6.6.1, with our own scripts for the search, the relaxations and the size correction", "known_error": "As it's run here, against 33 measured levels of 4d and 5d metals on a site (21 in Si or Ge), this method was 0.12 eV off on average, or 10% of the gap (32% at worst), and mostly too high, where guessing mid-gap is 26% off. Any that it didn't find in the gap (6) count as at its edge. That passed our mark. The tests of the method as it's run here weren't blind: the calculation, and our rules for which values count, were refined after results on those cases had been seen, though nothing was fitted to them."}, "values": {"host_band_gap_eV": 1.37, "stable_charges": [0, -2], "further_charges_may_be_stable": true, "transition_levels": [{"charges": "0/-2", "above_valence_band_eV": 0.87, "below_conduction_band_eV": 0.5}]}}, "DD-RSH-CAM": {"method": {"name": "DD-RSH-CAM supercell at one k-point, with the atoms relaxed from where r²SCAN+rVV10 left them after a search in PBEsol, and from the structures that were supplied afterwards, and corrected for its size, with r²SCAN+rVV10's changes of energy in a larger supercell of 96 atoms at four k-points", "program": "Our DFT code, after the semilocal runs in VASP 6.6.1, with our own scripts for the search, the relaxations and the size correction", "known_error": "As it's run here, against 31 measured levels of 4d and 5d metals on a site (21 in Si or Ge), this method was 0.17 eV off on average, or 13% of the gap (32% at worst), and mostly too high, where guessing mid-gap is 25% off. Any that it didn't find in the gap (6) count as at its edge. That passed our mark. It gave no value for 2 more. The tests of the method as it's run here weren't blind: the calculation, and our rules for which values count, were refined after results on those cases had been seen, though nothing was fitted to them."}, "values": {"host_band_gap_eV": 1.31, "stable_charges": [0, -1, -2], "further_charges_may_be_stable": true, "transition_levels": [{"charges": "0/-1", "above_valence_band_eV": 0.85, "below_conduction_band_eV": 0.46}, {"charges": "-1/-2", "above_valence_band_eV": 0.9, "below_conduction_band_eV": 0.41}], "capture_of_a_carrier": {"check_of_the_relaxation_energy": {"method": "r²SCAN+rVV10 in VASP, on its own structures, corrected for each cell's size", "in_the_first_supercell_at_one_k_point_eV": 0.21, "in_96_atoms_with_four_k_points_eV": 0.22}, "charge_before": -1, "captures": "hole", "zero_phonon_line_eV": 0.85, "relaxation_energy_eV": 0.26, "mean_phonon_energy_meV": 19, "huang_rhys_factor": 13.3, "classical_barrier_to_nonradiative_capture_eV": 0.33, "emission_peak_if_radiative_eV": 0.59, "emission_width_at_300_K_eV": 0.28}}}}, "formation_energy_from_the_elements_in_mid_gap": {"about": "The guest comes from its element at 0 K, and any atom that it replaces returns to its own, so no compound limits their chemical potentials. The Fermi level is in the middle of HSE06's gap, and each method has its own lowest charge there. The elements have r²SCAN's structures and magnetic orders in each method, but for weak moments and moves worth under 0.05 eV, and any change that r²SCAN found in a larger supercell is added in each. Unless it's noted otherwise, the r²SCAN and rev-vdW-DF2 values are VASP's, shifted by our DFT code's difference from it on single points in r²SCAN. The HSE06 value comes from the same code and supercells as its levels, with no dispersion forces. The rev-vdW-DF2 value comes from single points in VASP on r²SCAN's structures and spins, at each charge within 0.5 eV of the lowest in r²SCAN. HSE06's and rev-vdW-DF2's formation energies haven't been checked against measurements. HSE06's value rests on elemental Pt, and a hybrid is poorly suited to a metal with partly filled d bands.", "r²SCAN+rVV10": {"program": "VASP, shifted towards our DFT code", "charge": 0, "energy_eV": 0.83}, "HSE06": {"program": "our DFT code", "charge": 0, "energy_eV": 0.45, "by_charge_with_fermi_level_at_valence_band_top_eV": {"0": 0.45, "−2": 2.19}}, "rev-vdW-DF2": {"program": "VASP, shifted towards our DFT code", "charge": 0, "energy_eV": 1.11}, "agreement": {"on_the_sign": "they agree", "spread_eV": 0.66, "spread_as_percent_of_the_mean_size": 83}}, "explaining_quantities": {"about": "These are for the first supercell, and the charges that came out stable, except those whose energy is only an estimate. Each functional relaxes from the last one's structure, and stops once it's predicted to gain under 8 meV more (16 in r²SCAN, after its first step), so distances may be a few hundredths of an Å off its own minimum, or still the last one's. One k-point can split bonds that should be equal, by as much as 6% for a soft centre in a narrow gap, and so a splitting of that size doesn't show a real distortion. A guest's move off its site may be false too. Orbitals are Kohn–Sham ones at the supercell's one k-point, which misses the band edges, and count from that functional's own valence-band top with no correction for the cell's charge, so they aren't transition levels. The nearest atoms needn't all be bonded.", "host_band_edges_on_r²SCAN+rVV10's_structure_with_the_mean_potentials_aligned": {"r²SCAN+rVV10": {"valence_band_top_eV": 0.0, "conduction_band_bottom_eV": 1.02}, "HSE06": {"valence_band_top_eV": -0.15, "conduction_band_bottom_eV": 1.21}}, "host_static_permittivity_in_r²SCAN_principal_values": [16.9, 17.6, 22.3], "r²SCAN+rVV10": {"moments_and_shares": "within VASP's atomic spheres", "nearest_atoms_of_the_replaced_atom_Å": {"Se": [2.54, 2.55, 2.56]}, "by_charge": {"0": {"nearest_atoms_Å": {"Ge": [2.68], "Se": [2.49, 2.5]}, "guest_off_its_site_Å": 1.51, "largest_move_of_a_host_atom_Å": 0.53, "the_cell's_moment_μB": 0, "highest_filled_orbital": {"eV": -0.16, "percent_on_the_guest": 2}, "lowest_empty_orbital": {"eV": 0.85, "percent_on_the_guest": 34}}, "-2": {"nearest_atoms_Å": {"Ge": [2.48], "Se": [2.49, 2.61, 2.72, 2.83]}, "guest_off_its_site_Å": 1.1, "largest_move_of_a_host_atom_Å": 1.03, "the_cell's_moment_μB": 0, "highest_filled_orbital": {"eV": 0.14, "percent_on_the_guest": 16}, "lowest_empty_orbital": {"eV": 0.98, "percent_on_the_guest": 28}}, "-3": {"nearest_atoms_Å": {"Se": [2.56, 2.71, 2.81]}, "guest_off_its_site_Å": 1.08, "largest_move_of_a_host_atom_Å": 0.77, "the_cell's_moment_μB": 1, "moment_on_the_guest_μB": 0.27, "highest_filled_orbital": {"eV": 0.63, "percent_on_the_guest": 30}, "lowest_empty_orbital": {"eV": 0.96, "percent_on_the_guest": 34}}}}, "HSE06": {"moments_and_shares": "Hirshfeld's and Voronoi's, in our DFT code", "nearest_atoms_of_the_replaced_atom_Å": {"Se": [2.53, 2.55, 2.56]}, "by_charge": {"0": {"nearest_atoms_Å": {"Ge": [2.71]}, "guest_off_its_site_Å": 1.51, "largest_move_of_a_host_atom_Å": 0.52, "the_cell's_moment_μB": 0, "highest_filled_orbital": {"eV": -0.16, "percent_on_the_guest": 1}, "lowest_empty_orbital": {"eV": 1.36, "percent_on_the_guest": 23}}, "-2": {"nearest_atoms_Å": {"Se": [2.57, 2.7], "Ge": [2.49, 2.5]}, "guest_off_its_site_Å": 1.12, "largest_move_of_a_host_atom_Å": 1.09, "the_cell's_moment_μB": 0, "highest_filled_orbital": {"eV": 0.19, "percent_on_the_guest": 11}, "lowest_empty_orbital": {"eV": 1.42, "percent_on_the_guest": 15}}}}, "DD-RSH-CAM": {"moments_and_shares": "Hirshfeld's and Voronoi's, in our DFT code", "nearest_atoms_of_the_replaced_atom_Å": {"Se": [2.54, 2.56, 2.56]}, "by_charge": {"0": {"nearest_atoms_Å": {"Se": [2.48], "Ge": [2.71]}, "guest_off_its_site_Å": 1.5, "largest_move_of_a_host_atom_Å": 0.51, "the_cell's_moment_μB": 0, "highest_filled_orbital": {"eV": -0.14, "percent_on_the_guest": 1}, "lowest_empty_orbital": {"eV": 1.33, "percent_on_the_guest": 22}}, "-1": {"nearest_atoms_Å": {"Ge": [2.61], "Se": [2.5, 2.54, 2.6]}, "guest_off_its_site_Å": 1.56, "largest_move_of_a_host_atom_Å": 0.44, "the_cell's_moment_μB": 1, "moment_on_the_guest_μB": 0.36, "highest_filled_orbital": {"eV": 0.5, "percent_on_the_guest": 20}, "lowest_empty_orbital": {"eV": 1.45, "percent_on_the_guest": 25}}, "-2": {"nearest_atoms_Å": {"Se": [2.59, 2.71, 2.85], "Ge": [2.5, 2.51]}, "guest_off_its_site_Å": 1.13, "largest_move_of_a_host_atom_Å": 1.08, "the_cell's_moment_μB": 0, "highest_filled_orbital": {"eV": 0.18, "percent_on_the_guest": 10}, "lowest_empty_orbital": {"eV": 1.39, "percent_on_the_guest": 14}}}}}, "structure": {"host": {"relaxed_in": "r²SCAN+rVV10", "relaxed_by": "our DFT code", "cell": {"a": 10.967, "b": 3.797, "c": 4.549}, "sites": [["Ge", "4c", 0.1245, 0.25, 0.1161], ["Se", "4c", 0.3517, 0.25, 0.9891]], "starting_structure": "a measured one from the Crystallography Open Database"}, "defect_in_r²SCAN+rVV10": {"supercell_vectors_Å": [[0.0, -3.797, -9.098], [0.0, -11.391, 0.0], [-10.967, 0.0, -4.549]], "the_16_nearest_atoms_from_the_guest_by_charge_Å": {"0": [["Ge", -2.32, 0.49, -0.51], ["Se", 0.59, 0.53, -2.34], ["Se", 0.34, 0.64, 2.38], ["Se", 2.23, -1.12, 0.15], ["Ge", 0.26, 2.58, 0.7], ["Ge", 3.07, 0.62, -1.56], ["Se", -2.79, -1.38, -2.06], ["Se", 2.72, 2.59, 0.05], ["Se", 0.47, -3.18, -2.28], ["Ge", -2.32, -3.23, -0.32], ["Se", -2.73, -1.38, 2.59], ["Ge", 2.89, 0.55, 2.8], ["Se", -2.67, 2.44, -2.0], ["Se", 0.6, -3.2, 2.58], ["Ge", 0.3, -1.34, -4.03], ["Ge", 2.82, -3.01, -1.53]], "-2": [["Ge", -1.1, 1.71, -1.4], ["Ge", -1.05, -1.68, -1.49], ["Se", -1.96, 0.02, 1.54], ["Se", 2.44, 0.07, -0.92], ["Se", 1.26, -1.92, 1.46], ["Se", 1.22, 2.1, 1.44], ["Se", -1.84, 0.04, -3.26], ["Ge", 0.83, -3.73, -0.23], ["Ge", 0.8, 3.91, -0.26], ["Ge", 1.03, 0.07, 3.9], ["Ge", -1.67, 1.99, 3.17], ["Se", 1.21, -1.81, -3.55], ["Se", 1.23, 2.05, -3.51], ["Se", -3.7, -1.89, -0.89], ["Se", -3.74, 1.89, -0.98], ["Ge", -1.77, -2.02, 3.47]], "-3": [["Ge", -1.0, -1.64, -1.47], ["Ge", -1.05, 1.68, -1.39], ["Se", -1.97, 0.01, 1.64], ["Se", 1.3, -1.89, 1.44], ["Se", 1.25, 2.08, 1.42], ["Se", 2.67, 0.11, -0.96], ["Se", -1.84, 0.05, -3.26], ["Ge", 0.88, -3.72, -0.24], ["Ge", 0.86, 3.91, -0.26], ["Ge", 1.07, 0.1, 3.93], ["Se", 1.28, -1.8, -3.51], ["Ge", -1.7, 1.96, 3.24], ["Se", -3.67, -1.87, -0.85], ["Se", 1.31, 2.05, -3.49], ["Se", -3.72, 1.87, -0.93], ["Ge", -4.34, 0.01, 0.69]]}}}, "notes": {"on all the methods": ["Charges from +3 to −3 were calculated, in a supercell of 48 atoms whose images lie 9.9 Å apart. There, at one mean-value k-point, away from Γ, VASP relaxed 110 defect structures with PBEsol, and then, with r²SCAN+rVV10, the best at each charge that the defect held. A relaxation stops, often at its first step in the second functional, once it is predicted to gain under 4 meV more in the first or 8 meV in the second (16 after its first step), and that gain is counted. One that runs out of steps may have up to 50 meV left. The size correction (after Kumagai and Oba) uses a static permittivity of 17 to 22 by axis. Of the structures in PBEsol, 60 began from random distortions, at charges of +1, 0, −1, −2 and −3, and 20 of these came to no usable end. Where PBEsol left other forms near the best there, the lowest few were relaxed in r²SCAN+rVV10 too. Last, six in PBEsol began from the best structure of a nearby charge. That stage, with its finds carried to nearby charges, lowered the first supercell's own state by 0.11 eV at 0. Since the first supercell's size can decide between close structures, six more of them, at charges of +1, 0, −1 and −3, were relaxed in r²SCAN+rVV10 in a larger one too. No clearly lower state came of that. After all that, one more structure was supplied, since other runs of ours suggested a lower state or a further stable charge. At −1 there was one from an earlier pass of this study, which the present one had replaced or dropped. That one was relaxed in r²SCAN+rVV10 in the first supercell and, if it was sound there, in the larger one, which decides. That lowered r²SCAN+rVV10's own state by 0.22 eV at −1. No such find was supplied at other charges, whose changes in the larger supercell stay as they were.", "Only the nearest neighbours are listed, so longer bonds may be left out.", "Every value leaves out spin–orbit coupling, which in r²SCAN+rVV10 narrows the host's gap by 0.02 eV (2%). It is strong in the 5d shell of Pt, so any level or spin that involves that shell is less sure.", "The host was relaxed with its symmetry kept. On a coarser k-mesh that both codes took, VASP's gap with the supercell's PAW files differs from our DFT code's in HSE06 by −0.004 eV (−0.3%), and in DD-RSH-CAM by +0.037 eV (+2.8%).", "DD-RSH-CAM's share of exact exchange comes from the electronic permittivity in r²SCAN, and wasn't made self-consistent. Fitted to the screening in the random-phase approximation on r²SCAN's bands, its inverse range is 1.23 Å⁻¹.", "The search can still miss a lower structure. In 91 settled defects of a random sample, twelve further random starting structures at each charge that they held lowered the least energy at some Fermi level by over 0.1 eV in 11, in r²SCAN's first supercell. The median of those falls was 0.4 eV (17% of the gap), and the largest 1.9 eV. Counting unstable charges too, 27 of 424 states fell by over 0.1 eV. This record's values include no such further random structures.", "At a charge of 0, the search's last stage replaced its earlier state, for a gain of under 0.5 eV. That earlier state could still be the lower in a larger supercell or a hybrid.", "To scale any error here, 0.1 eV is 7.4% of this crystal's gap in HSE06. The tests and other runs of ours that the methods' notes cite mostly used earlier builds of the programs."], "on r²SCAN+rVV10": ["Aligned by the mean electrostatic potential, HSE06's valence-band top lies 0.15 eV below r²SCAN+rVV10's, and its conduction-band bottom 0.19 eV above r²SCAN+rVV10's, whose gap is 1.02 eV with the supercell's settings. Unless it is said below, a deep level stays put while those edges move, so its depth changes by that edge's shift.", "With r²SCAN+rVV10, VASP also relaxed the states that are stable or nearly so in a larger supercell, of 96 atoms whose images lie 14.2 Å apart, and corrected them likewise. That changed their energies by +0.27 eV at +1, +0.31 eV at 0, +0.16 eV at −1, +0.51 eV at −2 and +0.47 eV at −3. In that cell they and the perfect crystal were last relaxed with four k-points in place of one, which by itself changed their energies by up to 0.04 eV, except that a state with a trapped or a widely spread carrier kept one, and takes that change from a state without it. The results include those changes, while the structures and the relaxation that follows a capture are the first cell's. Any other charge takes the change of the nearest one that was repeated. Counting from the valence-band top, the first cell alone gave (0/−2) at 0.67 eV; (−2/−3) at 1.31 eV. A still larger cell might move the formation energy by up to as much again, either way.", "The level (0/−2) takes more than one electron at once, but there the charge −1 lies 0.02 eV higher, so near that a negative U isn't shown. No positive state was found to be stable in the gap (though the crossing (+1/0) lies only 0.21 eV inside the valence band).", "At a charge of −2, it has 2 Ge at 2.48 Å and 4 Se at 2.49 to 2.83 Å, where Ge had 3 Se at 2.56 Å, and lies 1.1 Å off the site, and one Se atom has moved 1.0 Å towards the defect's site.", "At a charge of +2 it or the atoms near it can rearrange, but the best such structure that was found misses being stable by 0.68 eV where it comes nearest: it has 4 Se at 2.57 Å and 2 Ge at 2.64 to 2.76 Å, where Ge had 3 Se at 2.56 Å, and lies 1.0 Å off the site, and one Se atom has moved 1.0 Å towards the defect's site.", "These energies put the crystal 12 meV per atom above its competing phases of other formulas, which is within the functional's error, so it is taken as level with them, which narrows the chemical potentials' range or fixes them.", "At a charge of −2 the defect can capture a hole from the valence-band top, which frees 0.76 eV. The atoms then rearrange, by 30.7 amu^½ Å in mass-weighted distance. An atom moves by 1.5 Å or more, even to the nearest copy of the final structure. Any error in HSE06's gap passes into these energies. This capture is at the level (−1/−2), 0.76 eV above the valence-band top and 0.60 eV below the conduction-band bottom. That isn't among the levels above, since the state at a charge of −1 misses being stable by 0.02 eV where it comes nearest. With the atoms held, the captured hole's level lies near its band as the supercell's own run has that, which needn't be at the edge from which these energies count. So it may be mixed with that band's states, which would weaken the forces, and the relaxation energy, the phonons' energy, the Huang–Rhys factor, the barrier and any emission aren't settled. One pair of parabolas doesn't describe so long a move, so the phonons' energy, the Huang–Rhys factor and the barrier can't be trusted. This isn't the light of a transition within Pt's own d or f shells, which wasn't calculated. In our tests of an earlier version of this method in GaN, emission peaks were 0.15 to 0.9 eV too low, or 4 to 26% of its gap. In r²SCAN+rVV10 a larger supercell with four k-points makes the relaxation energy 2200% higher. Neither cell's value is known to be right. This capture's own is the first cell's, so it and the distance, Huang–Rhys factor, barrier and emission that go with it can't be trusted. The zero-phonon line doesn't depend on it.", "At a charge of +2 and −3 at least one starting structure didn't settle, or moved atoms too far out for this cell, and is left out. Where Pt has a partly filled d or f shell, its levels are less sure, since r²SCAN misplaces such a shell. That near the conduction-band bottom, and at so high a charge, (−2/−3) may not lie in the gap at all, given the error of the correction for the cell's size. The study stops at a charge of −3, though the defect may have room for more electrons. So a level may be missing, and the formation energy too high where the Fermi level is high. Runs beyond it were made, but some didn't settle or moved atoms too far out for this cell.", "These numbers aren't settled, and are only for information. With the Fermi level at the valence-band top, the formation energy came out at 2.94 eV at a charge of +2.", "At a charge of +1, where it isn't stable, the last carriers may be the band's own, which only so small a cell holds near the defect. The level (−2/−3) lies inside r²SCAN's own conduction band, and would leave the gap if it moved with that edge to HSE06's.", "The chemical potentials rest on energies at 0 K in r²SCAN+rVV10, by our DFT code, of the elements, the host and any competing phases, each relaxed within its symmetry and searched for lower magnetic states in small cells. Those phases were picked from lists of known and predicted crystals by earlier calculations and learned potentials' estimates, so one may have been missed. Unmeasured cells that seem to be only the host with a little of the guest weren't counted."], "on HSE06": ["Our DFT code then relaxed the perfect cell and seven of the defect's structures in HSE06, on the same lattice but without dispersion forces. The perfect cell's atoms moved by up to 0.01 Å, which gained 0.01 eV, and the defect's structures were given the same moves beforehand. The valence-band top and the gap of 1.37 eV are HSE06's by our DFT code for the crystal's own cell, whose atoms were relaxed likewise, but on a k-mesh and with its symmetry kept. That widened the gap by 0.01 eV.", "At each structure's end our DFT code searched for a lower electronic state, with the net spin free. The atoms were held in that search, so it can miss a state that is lower only once they have moved. For the states that count it found none more than 0.03 eV lower.", "Last, this hybrid relaxed the defect straight from each supplied structure. At −1 that gave the state that counts, whose gain on relaxing is from there.", "With r²SCAN+rVV10, VASP also relaxed the states that are stable or nearly so in a larger supercell, of 96 atoms whose images lie 14.2 Å apart, and corrected them likewise. That changed their energies by +0.27 eV at +1, +0.31 eV at 0, +0.16 eV at −1, +0.51 eV at −2 and +0.47 eV at −3. In that cell they and the perfect crystal were last relaxed with four k-points in place of one, which by itself changed their energies by up to 0.04 eV, except that a state with a trapped or a widely spread carrier kept one, and takes that change from a state without it. HSE06 wasn't run in that cell, and its energies at those charges are given the same changes. Any other charge takes the change of the nearest one that was repeated.", "As the Fermi level rises through the gap, the defect's charge goes from 0 to −2. (0/−2) lies 0.87 eV above the valence-band top and 0.50 eV below the conduction-band bottom. It takes more than one electron at once, but there the charge −1 lies 0.05 eV higher, so near that a negative U isn't shown. No positive state was found to be stable in the gap (though the crossing (+1/0) lies only 0.11 eV inside the valence band).", "Counting from the valence-band top, the study from r²SCAN+rVV10's energies, in HSE06's gap of 1.36 eV on r²SCAN's structure, has (0/−2) at 0.77 eV; (−2/−3) at 1.28 eV.", "At a charge of +2 it can rearrange, but the best such structure that was found misses being stable by 0.14 eV where it comes nearest: it has 4 Se at 2.54 Å and 2 Ge at 2.65 to 2.75 Å, where Ge had 3 Se at 2.55 Å, and lies 1.0 Å off the site, and one Se atom has moved 1.0 Å towards the defect's site.", "The defect's own relaxation in HSE06 gained 0.06 eV at +2, 0.05 eV at +1, 0.02 eV at 0, 0.02 eV at −1, 0.03 eV at −2 and 0.02 eV at −3.", "The following capture's numbers are only for information, and aren't settled, since one of its two states isn't counted as stable. At a charge of −2 the defect can capture a hole from the valence-band top, which frees 0.82 eV. The atoms then rearrange, by 30.9 amu^½ Å in mass-weighted distance, and give 0.01 eV to phonons, so the emission peaks at 0.81 eV. An atom moves by 1.5 Å or more, even to the nearest copy of the final structure. They relax too little within the cell for the phonons' energy to be told from noise, but by a classical estimate the band is 0.05 eV wide at half its height at 300 K. As it came, that energy is 23 meV, for a Huang–Rhys factor of 0.4, which is only for information. The two states' parabolas cross 16.4 eV up, which is the classical barrier to capture without light. Any error in HSE06's gap passes into these energies. This capture is at the level (−1/−2), 0.82 eV above the valence-band top and 0.55 eV below the conduction-band bottom. That isn't among the levels above, since the state at a charge of −1 misses being stable by 0.05 eV where it comes nearest. In that state, with one unpaired electron and 34% of the atoms' spin on one Pt, it has 2 Ge at 2.44 to 2.60 Å and 3 Se at 2.49 to 2.58 Å, where Ge had 3 Se at 2.55 Å (of which 1 Se is now 4.17 Å away), and lies 1.6 Å off the site.", "At a charge of +2 and −3 at least one starting structure didn't settle, or moved atoms too far out for this cell, and is left out. Where Pt has a partly filled d or f shell, its levels are less sure, since its starting structures and spins come mostly from semilocal functionals, and a hybrid too can misplace such a shell. The study stops at a charge of −3, though the defect may have room for more electrons. So a level may be missing where the Fermi level is high. Runs beyond it were made, but some didn't settle or moved atoms too far out for this cell."], "on DD-RSH-CAM": ["Our DFT code then relaxed the perfect cell and seven of the defect's structures in DD-RSH-CAM, on the same lattice but without dispersion forces. The perfect cell's atoms moved by up to 0.01 Å, which gained 0.01 eV, and the defect's structures were given the same moves beforehand. The valence-band top and the gap of 1.31 eV are DD-RSH-CAM's by our DFT code for the crystal's own cell, whose atoms were relaxed likewise, but on a k-mesh and with its symmetry kept. That hardly changed the gap. DD-RSH-CAM's share of exact exchange falls from 100% at short range to 8% at long range, which is the inverse of the crystal's electronic permittivity, and is half way between at 0.4 Å.", "At each structure's end our DFT code searched for a lower electronic state, with the net spin free. The atoms were held in that search, so it can miss a state that is lower only once they have moved. For the states that count it found none more than 0.03 eV lower.", "Last, this hybrid relaxed the defect straight from each supplied structure. At −1 that gave the state that counts, whose gain on relaxing is from there.", "With r²SCAN+rVV10, VASP also relaxed the states that are stable or nearly so in a larger supercell, of 96 atoms whose images lie 14.2 Å apart, and corrected them likewise. That changed their energies by +0.27 eV at +1, +0.31 eV at 0, +0.16 eV at −1, +0.51 eV at −2 and +0.47 eV at −3. In that cell they and the perfect crystal were last relaxed with four k-points in place of one, which by itself changed their energies by up to 0.04 eV, except that a state with a trapped or a widely spread carrier kept one, and takes that change from a state without it. DD-RSH-CAM wasn't run in that cell, and its energies at those charges are given the same changes. Any other charge takes the change of the nearest one that was repeated.", "As the Fermi level rises through the gap, the defect's charge goes from 0 to −1, then −2. (0/−1) lies 0.85 eV above the valence-band top and 0.46 eV below the conduction-band bottom. (−1/−2) lies 0.90 eV above the valence-band top and 0.41 eV below the conduction-band bottom. No positive state was found to be stable in the gap (though the crossing (+1/0) lies only 0.10 eV inside the valence band).", "Counting from the valence-band top, the study from r²SCAN+rVV10's energies, in HSE06's gap of 1.4 eV, has (0/−2) at 0.77 eV; (−2/−3) at 1.28 eV. That puts (0/−2) 0.58 eV and (−2/−3) 0.08 eV below HSE06's conduction-band bottom.", "At a charge of +2 it can rearrange, but the best such structure that was found misses being stable by 0.16 eV where it comes nearest: it has 4 Se at 2.54 Å and 2 Ge at 2.67 to 2.78 Å, where Ge had 3 Se at 2.56 Å, and lies 1.0 Å off the site, and one Se atom has moved 1.0 Å towards the defect's site.", "The defect's own relaxation in DD-RSH-CAM gained 0.03 eV at +2, 0.04 eV at +1, 0.03 eV at 0, 0.03 eV at −1, 0.03 eV at −2 and 0.02 eV at −3.", "At a charge of −1 the defect can capture a hole from the valence-band top, which frees 0.85 eV. The atoms then move, by 3.3 amu^½ Å in mass-weighted distance, and give 0.26 eV to phonons, so the emission peaks at 0.59 eV. Of that relaxation, 0.04 eV is the correction for the cell's size, mostly for the ions' polarisation beyond it. The motion and its forces are only those within the cell. By the forces that set off that motion, the phonons' mean energy is 19 meV, and so the Huang–Rhys factor is 13. That makes the band 0.17 eV wide at half its height in the cold, and 0.28 eV at 300 K. The two states' parabolas cross 0.33 eV up, which is the classical barrier to capture without light. Any error in DD-RSH-CAM's gap passes into these energies. Stiff modes rule the phonons' mean energy, so the Huang–Rhys factor is a lower bound. This isn't the light of a transition within Pt's own d or f shells, which wasn't calculated. This hybrid's light, as it's calculated here, wasn't checked against measurement.", "At a charge of +2 and −3 at least one starting structure didn't settle, or moved atoms too far out for this cell, and is left out. Where Pt has a partly filled d or f shell, its levels are less sure, since its starting structures and spins come mostly from semilocal functionals, and a hybrid too can misplace such a shell. The study stops at a charge of −3, though the defect may have room for more electrons. So a level may be missing where the Fermi level is high. Runs beyond it were made, but some didn't settle or moved atoms too far out for this cell.", "The charge −1 is stable by only 0.03 eV, which is within this method's error, so it may not be stable at all."]}, "run_times": ["HSE06 single point, with a search for lower states, in our DFT code, 2 runs (48 atoms): 153 to 207 s each on 8 vCPUs (AMD EPYC).", "HSE06 relaxation, with a search for lower states, in our DFT code, 9 runs (48 atoms): 301 to 1,323 s each on 8 vCPUs (AMD EPYC, Intel Xeon).", "HSE06 band edges of the host in our DFT code, 2 runs (8 atoms): 10 to 13 s each on 16 vCPUs (AMD EPYC).", "HSE06 relaxation of the host's own cell in our DFT code (8 atoms): 38 s on 8 vCPUs (Intel Xeon).", "DD-RSH-CAM single point, with a search for lower states, in our DFT code, 2 runs (48 atoms): 106 to 207 s each on 8 vCPUs (AMD EPYC).", "DD-RSH-CAM relaxation, with a search for lower states, in our DFT code, 8 runs (48 atoms): 141 to 1,112 s each on 8 vCPUs (AMD EPYC, Intel Xeon).", "DD-RSH-CAM band edges of the host in our DFT code, 2 runs (8 atoms): 14 to 18 s each on 16 vCPUs (AMD EPYC).", "DD-RSH-CAM relaxation of the host's own cell in our DFT code (8 atoms): 96 s on 8 vCPUs (Intel Xeon).", "HSE06 single point of a reference in our DFT code, 2 runs (1 to 2 atoms): 9 to 20 s each on 8 vCPUs (AMD EPYC).", "r²SCAN+rVV10 single point, with a search for lower states, in our DFT code, 4 runs (48 atoms): 113 to 159 s each on 8 vCPUs (Intel Xeon).", "r²SCAN+rVV10 single point of a reference in our DFT code, 2 runs (1 to 2 atoms): 3 to 4 s each on 8 vCPUs (AMD EPYC).", "G₀W₀ of the host in our DFT code (8 atoms): 21 s on 16 vCPUs (AMD EPYC).", "G₀W₀ of a doped supercell in our DFT code, 2 runs (48 atoms): 66 to 70 s each on 16 vCPUs (AMD EPYC, Intel Xeon)."]}